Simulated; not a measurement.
{"material": "amorphous Ge₂₀Se₄₈S₃₂", "family": "selector and phase-change alloys", "design": {"base": "Se", "second": "S", "second_percent": 32, "third": "Ge", "third_percent": 20, "fourth": null, "fourth_percent": 0}, "nominal_atomic_percent": {"Ge": 20.0, "S": 32.0, "Se": 48.0}, "method": "One cell of this glass, which learned potentials quenched from the melt and DFT then relaxed. One cell's values scatter about the glass's. The melts were cooled under a load, which was chosen to bring six trial glasses near their measured densities. So fast a quench leaves more disorder than a real glass has, and the composition may really crystallise or unmix. VASP then calculated the cells in r²SCAN+rVV10 at one k-point, without spin. A cell counts as relaxed if no force is over 0.15 eV/Å. A learned potential proposes how the ions follow a strain or a field, and directions in which it slides are pinned. That can leave one cell's modulus a fifth too high. The moduli are Voigt's averages, an upper bound. Neighbours are counted within 0.4 Å of the sum of their covalent radii but not across four-membered rings, and their means are over the atoms. The mean bond length averages each kind of bond's median. The formation energy is from the elements' crystals and molecules, whose runs had their own cutoff and k-meshes, with no correction. The electrons' responses are plain r²SCAN's. The spectrum is of independent electrons on a finer mesh, with the empty bands raised by HSE06's shift. Tauc's line is fitted where α is 100,000 to 400,000 per cm. The index is at 1550 nm, from that spectrum alone. The index leaves out the defects' absorption, below the Tauc gap or under 0.25 eV in r²SCAN. A nearly gapless cell's index can be a fifth from the others'.", "check_against_measurements": {"summary": "Against measurements on chalcogenide films and glasses, this method's mean error, and its root-mean-square error in a change, were: density 3% low and 4% (32 cases, and 1 with no value); Young's modulus 14% low and 20% (32 cases); index 7% high and 11% (18 cases); dielectric constant κ 4% high and 24% (8 cases, and 2 with no value); Tauc gap 22% low and 29% (27 cases). Over amorphous materials of all sorts, they were 1% high and 2% for 50 bond lengths, and 1% high and 13% for 53 coordination numbers. Between like materials the Tauc gap did no better than predicting no change. There were too few cases to judge dielectric constant κ. No formation energy or thermal conductivity was compared.", "properties": {"density": {"bar": "met", "least_change_taken_as_resolved": "10%"}, "Young's modulus": {"bar": "missed, with an error in a change of 20%, against a bar of 13% and 44% for predicting no change", "least_change_taken_as_resolved": "22%"}, "refractive index": {"bar": "missed, with an error in a change of 11%, against a bar of 3.5% and 22% for predicting no change", "least_change_taken_as_resolved": "13%"}, "mean bond length": {"bar": "missed, with an error in a change of 2.7% among films, against a bar of 2% and 22% for predicting no change", "least_change_taken_as_resolved": "4%"}, "mean coordination number": {"bar": "missed, with an error in a change of 13% (15% among films), against a bar of 10% and 69% for predicting no change", "least_change_taken_as_resolved": "17%"}}, "failed": {"Tauc gap, between like materials": "an error in a change of 29%, against a bar of 9% and 24% for predicting no change"}}, "atoms_in_the_cell": {"Ge": 20, "S": 32, "Se": 48}, "density_g_per_cm3": 3.647, "youngs_modulus_gpa": 14.003, "mean_coordination": 2.44, "mean_bond_length_angstrom": 2.301, "formation_energy_ev_per_atom": -0.103, "static_dielectric_constant": 8.286, "refractive_index": 2.437, "tauc_gap_ev": 1.757, "bulk_modulus_gpa": 11.982, "shear_modulus_gpa": 5.364, "electronic_dielectric_constant": 5.95, "hse06_gap_between_levels_at_gamma_ev": 1.389, "failures": [], "structure_from_the_learned_potential": {"cubic_cell_side_angstrom": 14.275, "positions_angstrom": {"Ge": [[13.108, 5.237, 6.071], [13.891, 9.907, 7.07], [6.472, 9.168, 9.649], [3.312, 11.412, 0.969], [8.81, 4.541, 2.214], [7.661, 11.324, 6.831], [10.321, 1.495, 1.494], [6.232, 12.827, 4.068], [3.079, 8.645, 3.056], [10.902, 3.076, 4.505], [7.36, 5.991, 8.317], [12.879, 12.871, 9.286], [0.5, 1.393, 10.216], [1.851, 6.332, 4.453], [3.618, 8.723, 10.501], [10.88, 12.362, 0.516], [6.045, 3.4, 8.717], [12.285, 11.087, 2.88], [7.061, 2.312, 0.146], [5.958, 1.551, 11.8]], "S": [[1.171, 7.543, 2.711], [3.027, 9.435, 14.193], [4.628, 8.765, 8.47], [2.003, 12.717, 13.993], [4.758, 2.806, 10.441], [7.693, 7.921, 14.125], [8.022, 7.576, 9.721], [8.18, 6.239, 6.241], [1.902, 1.627, 8.484], [7.978, 2.333, 12.366], [11.143, 2.711, 6.602], [2.631, 3.57, 0.716], [1.821, 10.632, 6.792], [1.88, 10.093, 10.129], [11.592, 6.238, 10.909], [9.324, 6.7, 2.681], [11.457, 1.219, 3.374], [4.963, 2.645, 5.466], [12.776, 2.279, 9.64], [1.995, 4.134, 4.034], [10.244, 12.047, 2.604], [0.293, 13.493, 10.637], [8.004, 14.09, 4.656], [5.012, 1.649, 13.824], [12.934, 10.684, 9.086], [8.73, 3.439, 4.121], [0.679, 6.533, 6.324], [9.402, 7.04, 13.69], [4.056, 12.887, 8.445], [3.761, 7.482, 4.835], [8.129, 4.104, 9.212], [1.408, 2.32, 12.044]], "Se": [[10.753, 13.306, 10.304], [12.552, 7.432, 1.043], [6.692, 4.403, 1.195], [5.493, 12.317, 0.606], [10.715, 11.214, 11.464], [11.489, 6.467, 7.302], [2.643, 6.617, 11.12], [1.677, 3.677, 7.768], [9.253, 11.573, 13.227], [7.602, 11.177, 9.175], [6.76, 11.313, 2.269], [0.969, 3.89, 2.086], [12.24, 9.267, 4.238], [2.152, 12.748, 7.437], [4.249, 5.656, 12.554], [12.757, 4.782, 12.069], [2.762, 10.994, 3.257], [10.497, 3.735, 0.746], [8.066, 0.683, 1.547], [4.538, 14.255, 3.151], [12.838, 13.943, 7.187], [5.49, 11.508, 5.879], [3.63, 0.942, 5.098], [0.837, 10.368, 12.035], [12.234, 5.005, 3.869], [3.399, 5.695, 0.424], [3.812, 13.139, 10.727], [0.113, 1.335, 13.603], [6.462, 1.918, 6.899], [12.551, 11.82, 5.957], [13.541, 8.601, 11.947], [1.566, 0.355, 0.843], [11.446, 0.28, 14.1], [12.909, 11.125, 0.561], [6.07, 13.566, 11.058], [5.467, 9.461, 11.78], [10.932, 8.646, 0.008], [7.17, 8.087, 5.645], [13.649, 3.06, 6.796], [8.905, 9.7, 5.631], [8.812, 13.385, 6.613], [4.566, 8.436, 1.187], [14.265, 7.15, 13.57], [13.7, 12.627, 4.064], [7.512, 7.756, 2.209], [12.776, 7.01, 9.173], [5.06, 5.464, 8.124], [11.835, 2.645, 11.59]]}}, "structure_relaxed_by_dft": {"cubic_cell_side_angstrom": 14.186, "positions_angstrom": {"Ge": [[12.842, 5.454, 6.066], [13.567, 10.906, 6.507], [6.456, 9.054, 9.498], [3.485, 11.324, 0.825], [8.781, 4.467, 2.109], [7.668, 11.248, 6.777], [10.314, 1.411, 1.571], [6.271, 12.78, 4.034], [3.093, 8.634, 2.968], [10.71, 3.161, 4.551], [7.305, 5.842, 8.253], [12.754, 12.797, 9.348], [0.624, 1.28, 10.137], [1.685, 6.462, 4.415], [3.566, 8.549, 10.315], [11.014, 12.112, 0.802], [6.001, 3.234, 8.684], [12.685, 11.244, 3.12], [7.059, 2.18, 0.11], [5.851, 1.272, 11.755]], "S": [[1.146, 7.607, 2.567], [3.067, 9.336, 14.014], [4.634, 8.605, 8.294], [2.151, 12.625, 13.774], [4.669, 2.465, 10.315], [7.649, 7.965, 14.036], [8.084, 7.53, 9.469], [7.972, 6.101, 6.093], [1.884, 1.76, 8.322], [7.926, 1.987, 12.217], [10.878, 2.915, 6.669], [2.483, 3.476, 0.802], [1.594, 10.847, 6.445], [1.79, 9.844, 9.834], [11.321, 6.028, 10.883], [9.264, 6.609, 2.638], [11.43, 1.311, 3.484], [4.918, 2.72, 5.373], [12.682, 2.046, 9.616], [1.737, 4.244, 4.082], [10.526, 11.87, 2.968], [0.401, 13.259, 10.572], [8.121, 13.973, 4.594], [4.966, 1.56, 13.803], [12.67, 10.684, 8.553], [8.55, 3.338, 3.996], [0.432, 6.865, 6.22], [9.278, 7.002, 13.517], [3.866, 12.757, 8.499], [3.632, 7.551, 4.845], [8.063, 3.974, 9.228], [1.391, 2.317, 11.967]], "Se": [[10.714, 13.045, 10.533], [12.49, 6.981, 0.927], [6.717, 4.357, 0.984], [5.75, 12.061, 0.524], [10.827, 10.96, 11.73], [11.172, 6.63, 7.287], [2.533, 6.495, 10.965], [1.59, 3.89, 7.919], [9.344, 11.289, 13.484], [7.615, 11.076, 9.117], [6.837, 11.132, 2.382], [0.783, 3.965, 2.093], [12.878, 9.467, 4.728], [2.135, 12.919, 7.246], [4.129, 5.434, 12.353], [12.637, 4.541, 11.865], [2.867, 11.006, 3.107], [10.5, 3.597, 0.68], [8.077, 0.557, 1.537], [4.645, 0.047, 2.998], [12.459, 0.318, 7.718], [5.48, 11.548, 5.898], [3.637, 1.014, 4.898], [0.799, 10.198, 11.76], [12.021, 5.085, 3.843], [3.396, 5.505, 0.367], [3.476, 12.951, 10.807], [0.137, 1.24, 13.509], [6.451, 1.916, 6.742], [12.434, 12.917, 5.706], [13.465, 8.388, 11.861], [1.668, 0.276, 0.803], [11.541, 0.101, 0.022], [13.089, 10.883, 0.804], [5.752, 13.13, 11.24], [5.395, 9.296, 11.62], [10.964, 8.426, 0.083], [7.01, 7.992, 5.584], [13.465, 3.381, 6.959], [8.794, 9.582, 5.52], [8.819, 13.313, 6.605], [4.552, 8.277, 1.093], [0.095, 6.874, 13.388], [13.971, 13.126, 3.88], [7.419, 7.625, 2.198], [12.414, 7.044, 9.23], [4.988, 5.329, 8.189], [11.657, 2.415, 11.591]]}}, "run_times": ["melt and quench on a learned NEP in LAMMPS, and an anneal on PET-MAD-S 1.6, 6 runs (100 atoms): 1,119 to 1,167 s each on 4 vCPUs (AMD EPYC).", "r²SCAN+rVV10 relaxation in VASP, 6 runs (100 atoms): 369 to 3,412 s each on 16 vCPUs (AMD EPYC, Intel Xeon).", "r²SCAN response to a field in VASP, with no result: 72 s on 16 vCPUs (Intel Xeon).", "r²SCAN+rVV10 elastic constants in VASP, 5 runs (100 atoms): 744 to 1,373 s each on 16 vCPUs (AMD EPYC).", "HSE06 levels in VASP, 3 runs (100 atoms): 134 to 218 s each on 16 vCPUs (AMD EPYC, Intel Xeon).", "r²SCAN optical spectrum in VASP, 3 runs (100 atoms): 627 to 694 s each on 16 vCPUs (AMD EPYC).", "r²SCAN response to a field in VASP, 2 runs (100 atoms): 1,980 to 3,710 s each on 16 vCPUs (AMD EPYC).", "r²SCAN+rVV10 force constants in VASP, 2 runs (100 atoms): 495 to 672 s each on 16 vCPUs (AMD EPYC, Intel Xeon)."]}